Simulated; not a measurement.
{"formula": "Y6MgZn", "space_group": "I4/mmm", "property": "plasma frequency and Fermi velocity", "method": {"name": "r²SCAN", "program": "The DFT code and BoltzTraP2 26.3.1", "known_error": "In our tests on 28 metals, its plasma frequencies missed the measured ones by 13% in the median and were mostly too high, most of all in the magnets Fe and FeSn, at 1.7 and 2.6 times the measured."}, "notes": ["BoltzTraP2 interpolated the bands from 244 irreducible k-points. The sums over the Fermi surface are at 300 K, without spin–orbit coupling. The plasma frequency is Drude's, unscreened. All electrons are taken to have one mean free path λ, which isn't calculated. Correlations that make electrons heavier are left out.", "These are the figures of the magnetic order that is given, and can change much with that order.", "The remaining notes are on the crystal's structure and ground state.", "r²SCAN can give a metal moments that are too large, or that the real one lacks, and can choose the wrong order."], "structure": {"cell": {"a": 5.216, "c": 17.226}, "sites": [["Y", "4e", 0, 0, 0.2489], ["Y", "8g", 0, 0.5, 0.1084], ["Mg", "2a", 0, 0, 0], ["Zn", "2b", 0, 0, 0.5]], "relaxed_in": "r²SCAN", "starting_structure": "a calculated one from the Alexandria database"}, "values": {"plasma_frequency_eV": 2.32, "rms_fermi_velocity_1e5_m_per_s": 2.65, "resistivity_times_mean_free_path_1e-16_ohm_m2": 25.5, "lowest_plasma_frequency_eV": 0.93, "highest_plasma_frequency_eV": 2.77, "resistivity_times_mean_free_path_along_best_axis_1e-16_ohm_m2": 18.1, "resistivity_times_mean_free_path_along_worst_axis_1e-16_ohm_m2": 145}, "ground_state": {"method": "r²SCAN", "program": "dft", "energy_above_hull_meV_per_atom": 55, "magnetic_order": "antiferromagnetic"}, "notes_on_the_results": {"notes": ["The plasma frequency is 2.77 eV in the ab plane and 0.93 along c, with a root mean square of 2.32. On their own k-mesh, these sums have 0.86 states per eV and atom at the Fermi level.", "The resistivity times λ is 18.1 × 10⁻¹⁶ Ω m² in the ab plane and 145 along c, with a harmonic mean of 25.5."]}, "run_times": {"this_property": ["r²SCAN single point with band energies, 5 runs (8 atoms, 392 k-points, spin-polarised): from 25 s (bands at 46 k-points) to 68 s (bands at 320 k-points) on 16 vCPUs (AMD EPYC), summing to 3.5 min.", "BoltzTraP2, band interpolation and Boltzmann transport, 3 runs (8 atoms, 16 bands): from 4 s (100 irreducible k-points) to 9 s (46 irreducible k-points) on 4 vCPUs (Intel Xeon), summing to 18 s.", "Together these used 57 vCPU-minutes."]}}